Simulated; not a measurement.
{"formula": "SrAgAsO4", "space_group": "Cmcm", "property": "spin–orbit splittings at the band edges", "method": {"name": "r²SCAN with spin–orbit coupling", "program": "dft", "known_error": "In our tests on 11 semiconductors with no atom heavier than tellurium, r²SCAN's split-off energies were typically 5% under the measured ones (in Carrier and Wei, arXiv:cond-mat/0403409), while its gaps are usually too narrow, and its spin splittings have had only one test against measurement (Sakano et al., arXiv:1205.3005)."}, "notes": ["The bands, and so the gap, were made self-consistent with spin–orbit coupling, with no atom moved.", "The crystal has an inversion, which with time reversal keeps every level twofold, so no band's spins are split.", "Coordinates of k are in the reciprocal axes of the conventional cell.", "The remaining notes are on the crystal's structure and ground state.", "r²SCAN puts Cu's and Ag's filled d levels too high, so such a compound's gap is typically 0.8 to 1.5 eV too narrow, and can close."], "values": {"r²SCAN_gap_without_the_coupling_eV": 1.93, "r²SCAN_gap_with_the_coupling_eV": 1.9, "valence_top_at": "near k = (0.04, 1, 0.46)", "conduction_bottom_at": "Γ", "valence_spin_splitting_meV": 0, "valence_spin_splitting_coefficient_α_eV_Å": 0, "conduction_spin_splitting_meV": 0, "conduction_spin_splitting_coefficient_α_eV_Å": 0}, "structure": {"cell": {"a": 6.1, "b": 9.677, "c": 7.206}, "sites": [["Ag", "4c", 0, 0.3146, 0.25], ["Sr", "4a", 0, 0, 0], ["As", "4c", 0, 0.647, 0.25], ["O", "8f", 0, 0.2521, 0.5593], ["O", "8g", 0.2231, 0.541, 0.25]], "relaxed_in": "r²SCAN", "starting_structure": "a calculated one, made by putting other elements into a structure from the Materials Project or the Crystallography Open Database and relaxing it with the learned potential PET-OMat"}, "ground_state": {"method": "r²SCAN", "program": "dft", "energy_above_hull_meV_per_atom": 37, "magnetic_order": "none"}, "notes_on_the_results": {"notes": ["Without the coupling, neither edge is a threefold level that lies clear of the other bands, so no split-off energy is given."]}, "run_times": {"this_property": ["r²SCAN+SOC single point with band energies (14 atoms, 48 k-points, with a search for the band edges over many further k-points): 15 s on 16 vCPUs (AMD EPYC)."]}}